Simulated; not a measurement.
{"formula": "LuTa3O9", "space_group": "P2_1/m", "property": "surface energy and band edges", "of": {"face": "(1 0 -1)", "termination": "2 O, with Lu at 0.18 Å and O at 1.41 Å beneath it as cut"}, "method": {"name": "r²SCAN on a slab, with HSE06 for the band edges that are marked so", "program": "dft", "known_error": "In our tests on ten faces, ionisation energies were on average 0.4 eV off in HSE06 and 0.8 in r²SCAN, and up to 1.1 and 1.7 too low (MgO), and seven faces' affinities 0.3 and 0.4 eV off on average, and up to 0.9 and 1.2; the surface energy is untested."}, "notes": ["The band edges are the crystal's own, and leave out the face's states in the gap.", "The cut isn't flat, but goes round some atoms.", "The cut breaks 11.3 Lu–O (2.26 to 2.49 Å) and 5.7 Ta–O (2.03 Å) bonds per nm², for the two new faces together.", "The slab is bare and stoichiometric. A learned potential (PET-OMat) chose its cut and starting positions, from which r²SCAN relaxed it, with its middle held. A reconstruction may have been missed.", "The values leave out spin–orbit coupling.", "The remaining notes are on the crystal's structure and ground state.", "In a wide-gap oxide of Ti, V, Nb, Ta, Mo or W, the gap in r²SCAN is typically 0 to 15% below the measured edge of absorption, by our tests."], "caution": "The crystal's structure or ground state is in some doubt; see the notes after the results.", "structure": {"cell": {"a": 5.192, "b": 7.406, "c": 8.219, "beta": 92.52}, "sites": [["Lu", "2e", 0.0325, 0.25, 0.4344], ["Ta", "2a", 0, 0, 0], ["Ta", "4f", 0.4715, 0.0079, 0.6968], ["O", "2e", 0.1049, 0.25, 0.9771], ["O", "2e", 0.3269, 0.25, 0.651], ["O", "2e", 0.4158, 0.25, 0.313], ["O", "4f", 0.1443, 0.5673, 0.7829], ["O", "4f", 0.2557, 0.5461, 0.4669], ["O", "4f", 0.3292, 0.5588, 0.1187]], "relaxed_in": "r²SCAN", "starting_structure": "a calculated one from the Materials Project", "slab": {"atoms": 130, "thickness_A": 22.4, "surface_cell": {"a": 7.41, "b": 9.53, "gamma": 90.0}}}, "values": {"surface_energy_J_per_m2": 1.24, "ionisation_energy_eV": 6.49, "electron_affinity_eV": 2.55, "ionisation_energy_hse06_eV": 7.24, "electron_affinity_hse06_eV": 2.26, "gap_at_face_eV": 3.57, "filled_surface_states_above_valence_top_eV": 0.36, "tensile_surface_stress_averaged_over_directions_N_per_m": -1.1, "outer_atoms_move_out_from_slab_middle_A": {"O": -0.01}}, "ground_state": {"method": "r²SCAN", "program": "dft", "energy_above_hull_meV_per_atom": 5, "magnetic_order": "none"}, "notes_on_the_results": {"notes": ["Another cut of this face gives 1.22 J/m².", "The remaining notes are on the crystal's structure and ground state.", "Learned potentials relaxed some other structures of this formula and put them higher, and DFT didn't calculate them, so one may still be lower."]}, "run_times": {"this_property": ["The learned potential PET-OMat, first guess at the structure, which DFT may not use (26 atoms): 13 s on 4 vCPUs (AMD EPYC).", "The learned potential PET-OMat, screening and relaxations of candidate slabs, 4 runs: from 1.9 min (at most 128 atoms, 1 face) to 16 min (at most 128 atoms, 13 faces) on 16 vCPUs, summing to 34 min.", "r²SCAN relaxation in a fixed cell, 8 runs (cell with vacuum): from 31 s (52 atoms, 12 k-points, 8 steps) to 1.7 min (156 atoms, 6 k-points, 7 steps) on 16 vCPUs (AMD EPYC), summing to 8.1 min.", "r²SCAN single point, 11 runs (cell with vacuum): from 18 s (104 atoms, 2 k-points) to 64 s (156 atoms, 6 k-points) on 16 vCPUs, summing to 5.8 min.", "r²SCAN single point, 4 runs: from 17 s (26 atoms, 36 k-points) to 37 s (52 atoms, 6 k-points, cell with vacuum) on 4 vCPUs (AMD EPYC), summing to 1.7 min.", "r²SCAN single point with band energies, 4 runs (cell with vacuum): from 50 s (78 atoms, 12 k-points, bands at 22 k-points) to 2.4 min (156 atoms, 6 k-points, bands at 14 k-points) on 16 vCPUs (AMD EPYC), summing to 6.5 min.", "r²SCAN single point with band energies, 2 runs (26 atoms, bands at 1 k-point): 18 s (16 k-points) and 19 s (24 k-points) on 4 vCPUs (AMD EPYC).", "HSE06 single point with band energies (26 atoms, 16 k-points, bands at 6 k-points): 38 s on 16 vCPUs (AMD EPYC).", "HSE06 single point, 4 runs (cell with vacuum): from 86 s (52 atoms, 6 k-points) to 2.7 min (78 atoms, 4 k-points) on 16 vCPUs (AMD EPYC), summing to 8.0 min.", "Together these used 17 vCPU-hours.", "These runs were for 4 cuts of its faces together."]}}